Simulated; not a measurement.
{"formula": "TlNbOBr4", "space_group": "C2", "property": "band gap", "method": {"name": "HSE06, without phonons or spin–orbit coupling, but for the values that name the coupling", "program": "dft", "known_error": "We have no test on such crystals, and in our tests on other compounds of early transition metals HSE06 was usually wider than the measured gap, mostly an edge of absorption, by 0.4 to 1.0 eV."}, "notes": ["The change that spin–orbit coupling makes to the gap is from HSE06 made self-consistent with it.", "In our tests on five halides of Tl or Pb, HSE06's gap with the coupling was 0.4 to 1.0 eV narrower than the measured one.", "Coordinates of k are in the reciprocal axes of the conventional cell."], "structure": {"cell": {"a": 13.062, "b": 3.97, "c": 7.656, "beta": 107.62}, "sites": [["Tl", "2a", 0, 0, 0], ["Nb", "2b", 0, 0.5547, 0.5], ["O", "2b", 0, 0.9997, 0.5], ["Br", "4c", 0.1421, 0.4896, 0.3358], ["Br", "4c", 0.1467, 0.4902, 0.8084]], "relaxed_in": "r²SCAN+rVV10", "starting_structure": "a calculated one from the Materials Project"}, "values": {"band_gap_eV": 1.78, "gap_type": "indirect", "valence_top_at": "zone-boundary point k = (0, 0, 0.5)", "conduction_bottom_at": "zone-boundary point k = (0.5, 0.5, 0)", "least_direct_gap_eV": 2.1, "least_direct_gap_at": "zone-boundary point k = (0, 0, 0.5)", "band_gap_with_spin_orbit_eV": 1.72, "least_direct_gap_with_spin_orbit_eV": 2.05}, "ground_state": {"method": "r²SCAN+rVV10", "program": "dft", "energy_above_hull_meV_per_atom": 0, "band_gap_eV": 1.3, "band_gap_with_spin_orbit_eV": 1.23, "magnetic_order": "none"}, "run_times": {"this_property": ["HSE06 single point with band energies, 2 runs (7 atoms, bands at 2 k-points): 14 s (30 k-points) and 23 s (80 k-points) on 16 vCPUs (AMD EPYC).", "HSE06+SOC single point with band energies (7 atoms, 30 k-points, bands at 2 k-points): 99 s on 16 vCPUs (AMD EPYC).", "Together these used 36 vCPU-minutes."]}}